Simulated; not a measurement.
{"formula": "Sr5Bi2OS", "space_group": "P4/mmm", "property": "electronic permittivity and Born charges", "method": {"name": "HSE06 perturbation theory, with the ions held, on the structure from r²SCAN+rVV10", "program": "dft", "known_error": "In our tests of HSE06 on 19 crystals without moments, the electronic permittivity was typically 2% from the measured one, and at worst 35% too low."}, "notes": ["The indices and the reflectance, at normal incidence, hold well below the gap and above the vibrations, and the polarisability is by Clausius and Mossotti's relation. A single permittivity is a mean over directions, and the single index and the reflectance follow from the mean electronic permittivity. The principal indices are listed lowest first, and the birefringence is their spread.", "Tensors have x along a and y in the plane of a and b, and a Born tensor is that of the atom at its site's listed position, with a row for each direction of the field. An element's sites are numbered in the structure's order.", "The values leave out spin–orbit coupling.", "The remaining notes are on the crystal's structure and ground state.", "Without spin–orbit coupling, the gap in r²SCAN+rVV10 of a compound of Pb, Bi or Po can be far wider than the real one, as it is in PbTe and Bi₂Te₃.", "With spin–orbit coupling a gap in r²SCAN+rVV10 is usually too narrow, so it needn't be nearer the real one than the gap without."], "caution": "Some of these results are doubtful; see the notes after them.", "structure": {"cell": {"a": 4.886, "c": 11.716}, "sites": [["Sr", "1a", 0, 0, 0], ["Sr", "2e", 0, 0.5, 0.5], ["Sr", "2h", 0.5, 0.5, 0.2458], ["Bi", "2g", 0, 0, 0.2895], ["O", "1d", 0.5, 0.5, 0.5], ["S", "1c", 0.5, 0.5, 0]], "relaxed_in": "r²SCAN+rVV10", "starting_structure": "a calculated one from the Alexandria database"}, "values": {"electronic_permittivity": 6.87, "refractive_index": 2.62, "principal_refractive_indices": [2.549, 2.657, 2.657], "birefringence": 0.108, "reflectance_below_the_gap": 0.201, "electronic_polarisability_Å3_per_formula_unit": 44.2, "electronic_permittivity_tensor": [[7.06, 0, 0], [0, 7.06, 0], [0, 0, 6.5]], "born_charges_e": [{"site": "Sr1", "mean": 2.59, "tensor": [[2.22, 0, 0], [0, 2.22, 0], [0, 0, 3.32]]}, {"site": "Sr2", "mean": 2.17, "tensor": [[2.08, 0, 0], [0, 2.5, 0], [0, 0, 1.92]]}, {"site": "Sr3", "mean": 2.28, "tensor": [[2.41, 0, 0], [0, 2.41, 0], [0, 0, 2.02]]}, {"site": "Bi", "mean": -2.81, "tensor": [[-2.88, 0, 0], [0, -2.88, 0], [0, 0, -2.66]]}, {"site": "O", "mean": -3.02, "tensor": [[-3.43, 0, 0], [0, -3.43, 0], [0, 0, -2.22]]}, {"site": "S", "mean": -2.83, "tensor": [[-2.42, 0, 0], [0, -2.42, 0], [0, 0, -3.65]]}]}, "ground_state": {"method": "r²SCAN+rVV10", "program": "dft", "energy_above_hull_meV_per_atom": 76, "magnetic_order": "none"}, "notes_on_the_results": {"notes": ["The DFT code puts the error of ε∞ from its k-points at 0.12, or 1.7% of its mean, which is within the 5% that we allow.", "Where the gap without exact exchange is narrow or closed, as it is here, HSE06's electronic permittivity can be far off.", "The structure's stability wasn't tested in HSE06. In r²SCAN+rVV10 a vibration at Γ is imaginary, at 53i cm⁻¹."]}, "run_times": {"this_property": ["HSE06 single point (9 atoms, 32 k-points): 12 s on 16 vCPUs (Intel Xeon).", "HSE06 DFPT permittivity and Born charges with their ground state (9 atoms, 32 k-points, 864-point k-mesh for the field's response in a reduced basis, 9-point k-mesh for the exact exchange in that response): 15 min on 32 vCPUs (Intel Xeon).", "Together these used 8.3 vCPU-hours."]}}